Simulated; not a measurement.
{"formula": "TlIn2NpO8", "space_group": "Cmmm", "property": "relaxed structure and formation energy", "method": {"name": "r²SCAN", "program": "dft", "known_error": "On compounds of Pa to Cm in our tests, with or without rVV10, it missed over 50 measured formation enthalpies by 0.07 to 0.08 eV per atom and 147 volumes by 2.2% on average."}, "notes": ["A learned potential took the relaxation's first steps, and DFT finished it. No distortion of lower symmetry was looked for, except any that an order of spins or orbitals brings, so the crystal may be unstable against one.", "The values with spin–orbit coupling rest on a further run, with no atom moved. All the others leave it out. With Pa to Cm we haven't tested the coupling's effect on the formation energy against measurement, and it can differ much between functionals and between programs.", "The hull is built from a list of measured and predicted phases of these elements, in the same method. Most of those were relaxed by a learned potential and then loosely by DFT, which in a few left the potential's cell as it was.", "In our tests the cohesive energies of Th to Cm missed by up to 1 eV per atom.", "Without spin–orbit coupling, which lowers free atoms of Tl, Pb, Bi and Po, the cohesive energy is too high.", "A label such as O1 counts that element's sites, in the structure's order.", "The formation energy is relative to hcp Tl, tetragonal In, α-Np and O₂ molecules.", "Our list of phases has no other structure of this formula, so none was compared.", "Neptunium has no stable isotope, so this crystal is radioactive.", "Its two gaps alone don't show whether spin–orbit coupling has inverted the bands.", "Where empty 5f levels set the gap, that in r²SCAN can be far narrower than a hybrid functional's, and we haven't tested it against measurement.", "With spin–orbit coupling a gap in r²SCAN is usually too narrow, unless the bands are inverted, so it needn't be nearer the real one than the gap without."], "values": {"formation_energy_eV_per_atom": -1.861, "energy_above_hull_meV_per_atom": 64, "cohesive_energy_eV_per_atom": 4.69, "band_gap_eV": 0.98, "gap_is_direct": false, "least_direct_gap_eV": 1.04, "density_g_per_cm3": 8.1, "volume_Å3_per_atom": 13.66, "magnetic_order": "none", "formation_energy_with_spin_orbit_eV_per_atom": -1.887, "band_gap_with_spin_orbit_eV": 0.62, "least_direct_gap_with_spin_orbit_eV": 0.65, "dimensions_of_bonding": 3, "is_polar": false, "nearest_neighbours_Å": {"Np–O": 2.0, "Tl–O": 2.08, "In–O": 2.14}, "neighbours": {"Tl": "6 O (2 at 2.08 and 4 at 2.38 Å, the nearest two 180° apart)", "In": "6 O (2 at 2.14, 2 at 2.18 and 2 at 2.19 Å) [InO₆ octahedron, angles 76 to 104°]", "Np": "6 O (4 at 2.00 and 2 at 2.04 Å) [NpO₆ octahedron, angles 86 to 94°]", "O1": "1 Tl at 2.08 Å and 2 In at 2.14 Å", "O2": "1 Np at 2.04 Å and 2 In at 2.19 Å", "O3": "1 Np at 2.00 Å, 1 In at 2.18 Å and 1 Tl at 2.38 Å"}, "shortest_distances_of_other_pairs_Å": {"In–In": 3.38, "Tl–Np": 3.41, "Tl–In": 3.79, "In–Np": 3.81}, "lowest_mixture_of_other_formulas": [{"formula": "In2O3", "space_group": "Ia-3", "share_of_atoms": 0.417, "formation_energy_eV_per_atom": -1.851, "structure_is_from": "the Materials Project"}, {"formula": "NpO3", "space_group": "I4/mcm", "share_of_atoms": 0.333, "formation_energy_eV_per_atom": -2.971, "structure_is_by_analogy": true}, {"formula": "Tl2O3", "space_group": "Ia-3", "share_of_atoms": 0.208, "formation_energy_eV_per_atom": -0.783, "structure_is_from": "the Materials Project"}, {"formula": "O2", "space_group": "C2/m", "share_of_atoms": 0.042, "formation_energy_eV_per_atom": -0.028, "structure_is_from": "the Materials Project"}], "energy_above_that_mixture_meV_per_atom": 64}, "structure": {"cell": {"a": 6.789, "b": 7.071, "c": 6.829}, "sites": [["Tl", "2a", 0, 0, 0], ["In", "4l", 0, 0.5, 0.2473], ["Np", "2d", 0, 0, 0.5], ["O", "4g", 0.3058, 0, 0], ["O", "4h", 0.3003, 0, 0.5], ["O", "8n", 0, 0.1936, 0.2857]], "relaxed_in": "r²SCAN", "before_relaxation": {"source": "a calculated one from the Alexandria database", "space_group": "Cmmm", "cell": {"a": 6.884, "b": 7.188, "c": 6.881}, "sites": [["Tl", "2a", 0, 0, 0], ["In", "4l", 0, 0.5, 0.248], ["Np", "2d", 0, 0, 0.5], ["O", "4g", 0.3065, 0, 0], ["O", "4h", 0.2999, 0, 0.5], ["O", "8n", 0, 0.1924, 0.2867]]}}, "notes_on_the_results": {"notes": ["Through its 6 O, Tl shares edges with 2 Np, and corners with 8 In. Through its 6 O, In shares edges with 2 In, and corners with 4 Tl and 4 Np. Through its 6 O, Np shares edges with 2 Tl, and corners with 8 In.", "No moments survive from a start with parallel spins.", "The band gap is indirect, from the zone-boundary point k = (0, 0, 0.5) to the zone-boundary point k = (0, 1, 0). The least direct gap lies at the zone-boundary point k = (0, 0, 0.5). Here k is in the reciprocal axes of the conventional cell."]}, "run_times": {"relaxation_and_ground_state": ["The learned potential PET-OMat, first guess at the structure, which DFT may not use (12 atoms): 8 s on 4 vCPUs (AMD EPYC).", "r²SCAN single point, 3 runs (12 atoms): from 8 s (72 k-points) to 13 s (72 k-points, spin-polarised) on 4 vCPUs (AMD EPYC), summing to 31 s.", "r²SCAN single point (12 atoms, 72 k-points, spin-polarised): 18 s on 16 vCPUs (AMD EPYC).", "r²SCAN relaxation (12 atoms, 72 k-points, 8 steps): 30 s on 4 vCPUs (AMD EPYC).", "r²SCAN single point with band energies (12 atoms, 150 k-points, bands at 145 k-points): 7 s on 16 vCPUs (Intel Xeon).", "r²SCAN single point with band energies (12 atoms, 150 k-points, bands at 19 k-points): 13 s on 4 vCPUs (AMD EPYC).", "r²SCAN+SOC single point with band energies, 2 runs (12 atoms, 72 k-points): 12 s (bands at 12 k-points) and 51 s (with a search for the band edges over many further k-points) on 16 vCPUs (AMD EPYC).", "Together these used 29 vCPU-minutes."]}}